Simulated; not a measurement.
{"formula": "Sr4Ce3PuN8", "space_group": "R-3m", "property": "relaxed structure and formation energy", "method": {"name": "r²SCAN", "program": "dft", "known_error": "On compounds of Pa to Cm in our tests, with or without rVV10, it missed over 50 measured formation enthalpies by 0.07 to 0.08 eV per atom and 147 volumes by 2.2% on average."}, "notes": ["A learned potential took the relaxation's first steps, and DFT finished it. No distortion of lower symmetry was looked for, except any that an order of spins or orbitals brings, so the crystal may be unstable against one.", "The values with spin–orbit coupling rest on a further run, with no atom moved and the spins started along c. All the others leave it out. With Pa to Cm we haven't tested the coupling's effect on the formation energy against measurement, and it can differ much between functionals and between programs.", "The hull is built from a list of measured and predicted phases of these elements, in the same method. Most of those were relaxed by a learned potential and then loosely by DFT, which in a few left the potential's cell as it was.", "In our tests the cohesive energies of Th to Cm missed by up to 1 eV per atom.", "The density takes Pu's mass number as 244.", "A label such as Sr1 counts that element's sites, in the structure's order.", "The formation energy is relative to fcc Sr (ferromagnetic in r²SCAN, unlike the real metal; the moments lower that metal by about 8 meV per Sr atom), fcc Ce, distorted δ-Pu (not its usual form, antiferromagnetic in r²SCAN, unlike the real metal) and N₂ molecules.", "Our list of phases has no other structure of this formula, so none was compared.", "A partly filled 5f shell has several states in r²SCAN, and a calculation can end in one that is up to 0.1 eV per atom above the lowest, with another gap and another ranking of the magnetic orders.", "The moments on plutonium are the spins alone, without the orbital moment, which opposes the spin and is usually as large or larger. The real moments on plutonium, and their order, may be quite different, or they may vanish.", "Plutonium has no stable isotope, so this crystal is radioactive.", "Whether the band gap is direct is left open, since the calculated cell is nearly 4 copies of a smaller one, whose bands it folds together. r²SCAN puts the filled 5f levels of plutonium too high and the empty ones too low, so the real gap may be much wider than r²SCAN's.", "With spin–orbit coupling a gap in r²SCAN is usually too narrow, so it needn't be nearer the real one than the gap without.", "r²SCAN can choose the wrong magnetic order, or give one to a crystal that really has none."], "caution": "Some of these results are doubtful; see the notes after them.", "values": {"formation_energy_eV_per_atom": -1.375, "energy_above_hull_meV_per_atom": 7, "cohesive_energy_eV_per_atom": 5.17, "band_gap_eV": 0.73, "density_g_per_cm3": 6.88, "volume_Å3_per_atom": 17.0, "magnetic_order": "ferromagnetic", "kind_of_order_is_decided_in_this_method": false, "net_moment_μB_per_formula_unit": 4.0, "formation_energy_with_spin_orbit_eV_per_atom": -1.388, "band_gap_with_spin_orbit_eV": 0.59, "dimensions_of_bonding": 3, "is_polar": false, "nearest_neighbours_Å": {"Pu–N": 2.41, "Ce–N": 2.43, "Sr–N": 2.72}, "neighbours": {"Sr1": "6 N at 2.75 Å [SrN₆ octahedron, angles 84 to 96°]", "Sr2": "6 N (4 at 2.72 and 2 at 2.73 Å) [SrN₆ octahedron, angles 82 to 98°]", "Ce": "6 N (2 at 2.43 and 4 at 2.44 Å), 4 Ce at 3.62 Å and 2 Pu at 3.62 Å [CeN₆ octahedron, angles 83 to 97°]", "Pu": "6 N at 2.41 Å and 6 Ce at 3.62 Å [PuN₆ octahedron, angles 84 to 96°]", "N1": "3 Ce at 2.43 Å and 3 Sr at 2.73 Å", "N2": "1 Pu at 2.41 Å, 2 Ce at 2.44 Å and 3 Sr (2 at 2.72 and 1 at 2.75 Å)"}, "shortest_distances_of_other_pairs_Å": {"Sr–Sr": 3.62, "Sr–Ce": 3.65, "Sr–Pu": 3.65}, "lowest_mixture_of_other_formulas": [{"formula": "SrCeN2", "space_group": "R-3m", "share_of_atoms": 0.75, "formation_energy_eV_per_atom": -1.399, "structure_is_from": "the Materials Project"}, {"formula": "SrPuN2", "space_group": "R-3m", "share_of_atoms": 0.25, "formation_energy_eV_per_atom": -1.328, "structure_is_by_analogy": true}], "energy_above_that_mixture_meV_per_atom": 7}, "structure": {"cell": {"a": 7.246, "c": 17.944}, "sites": [["Sr", "3a", 0, 0, 0], ["Sr", "9e", 0.5, 0, 0], ["Ce", "9d", 0.5, 0, 0.5], ["Pu", "3b", 0, 0, 0.5], ["N", "6c", 0, 0, 0.2356], ["N", "18h", 0.1646, 0.8354, 0.5688]], "relaxed_in": "r²SCAN", "before_relaxation": {"source": "a calculated one from the Alexandria database", "space_group": "R-3m", "cell": {"a": 7.271, "c": 17.969}, "sites": [["Sr", "3a", 0, 0, 0], ["Sr", "9e", 0.5, 0, 0], ["Ce", "9d", 0.5, 0, 0.5], ["Pu", "3b", 0, 0, 0.5], ["N", "6c", 0, 0, 0.2348], ["N", "18h", 0.1627, 0.8373, 0.5681]]}}, "notes_on_the_results": {"notes": ["Through its 6 N, Sr1 shares edges with 6 Sr and 6 Ce, and corners with 6 Pu. Through its 6 N, Sr2 shares edges with 6 Sr, 4 Ce and 2 Pu, and corners with 6 Ce. Through its 6 N, Ce shares edges with 6 Sr, 4 Ce and 2 Pu, and corners with 6 Sr. Through its 6 N, Pu shares edges with 6 Sr and 6 Ce, and corners with 6 Sr.", "The magnetic order is undecided, since an order that lay near or below parallel spins in rougher runs has no final run on this structure.", "A distortion to a lower symmetry shifts atoms by up to 0.03 Å, which is averaged out in the structure that is given. Before that averaging, Pu has 6 N (2 at 2.37 and 4 at 2.42 Å).", "A run with spin–orbit coupling can settle in several states, so it was started both afresh and from the saved density of a run without the coupling. The start from the density gives the values with the coupling, since it ended 14 meV per Pu atom below the fresh start, which had a gap of 0.69 eV. These starts can't rule out a still lower state. Each run that read the density was on the DFT code, and its time includes a repeat of the run that saved it."]}, "run_times": {"relaxation_and_ground_state": ["The learned potential PET-OMat, first guess at the structure, which DFT may not use (16 atoms): 8 s on 4 vCPUs (AMD EPYC).", "r²SCAN single point, 5 runs (spin-polarised): from 2.0 min (32 atoms, 25 k-points, light settings) to 5.5 min (16 atoms, 50 k-points) on 4 vCPUs (Intel Xeon), summing to 17 min.", "r²SCAN single point, 7 runs (spin-polarised): from 55 s (32 atoms, 32 k-points, light settings) to 3.5 min (32 atoms, 72 k-points) on 16 vCPUs (Intel Xeon), summing to 14 min.", "r²SCAN relaxation, 2 runs (spin-polarised): 1.9 min (16 atoms, 4×4×4 k-mesh, 7 steps) and 3.3 min (32 atoms, 32 k-points, 10 steps) on 16 vCPUs.", "r²SCAN single point with band energies, 4 runs (16 atoms, spin-polarised): from 40 s (5×5×5 k-mesh, bands at 34 k-points) to 2.3 min (5×5×5 k-mesh, bands at 144 k-points) on 16 vCPUs, summing to 5.5 min.", "r²SCAN+SOC single point with band energies (16 atoms, 48 k-points, bands at 17 k-points): 2.7 min on 16 vCPUs (AMD EPYC).", "r²SCAN+SOC single point with band energies, 2 runs (16 atoms, 48 k-points): 12 min (bands at 17 k-points) and 33 min (with a search for the band edges over many further k-points) on 4 vCPUs (Intel Xeon).", "Together these used 11 vCPU-hours."]}}